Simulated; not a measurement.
{"formula": "Hf2TiNi2Pd2As4", "space_group": "Pm", "property": "phonon spectrum", "method": {"name": "harmonic phonons by finite displacements in r²SCAN", "program": "The DFT code for the forces and phonopy 4.13 for the interpolation, with our own scripts for the force constants and sums", "known_error": "In our tests on crystals that r²SCAN makes metals without moments, the entropy at 298 K was typically 2% from the measured one and at worst 13% too low (13 crystals), the highest optical frequency at Γ, without any longitudinal shift, typically 4% and at worst 14% (14), and the zone's boundary wasn't tested."}, "notes": ["The force constants are from frozen waves at 8 distinct wavevectors, on a superlattice that is at least 7 Å across.", "The electrons are smeared by 0.15 eV, which weakens any anomaly that comes from the Fermi surface.", "On a superlattice under 10 Å across the displacements may be off by 5% or more, since it has few of the long waves on which they rest.", "The sums over the modes are given whether or not the crystal survives to each temperature, and leave out anharmonicity, thermal expansion and the electrons' part.", "The k-points can move a metal's low modes far: in our tests a denser mesh raised one by half in one metal, and made a large imaginary one real in another.", "An instability that the Fermi surface causes between the calculated wavevectors could be missed, as could a weak one to a uniform strain.", "The Debye temperature is that of a Debye spectrum with the same mean frequency, and can lie far from the usual one, which rests on the sound waves.", "The dispersion's lines are in the reciprocal axes of the conventional cell, and run from Γ up to the wave that doubles the primitive cell. A point with * is interpolated, which is least sure for the lowest branches, and can make a real mode imaginary. On a superlattice under 10 Å across, a low mode with * can be off by half or more, as one was in our test of HfVGe.", "Wavevectors q are in the reciprocal axes of the conventional cell.", "The values leave out spin–orbit coupling."], "caution": "Some of these results are doubtful; see the notes after them.", "values": {"has_imaginary_modes": false, "highest_frequency_cm-1": 302, "optical_frequencies_at_gamma_cm-1": [85, 90, 98, 100, 105, 115, 117, 118, 132, 133, 137, 138, 160, 168, 174, 174, 181, 188, 197, 200, 217, 218, 222, 231, 233, 247, 261, 265, 269, 302], "frequencies_at_zone_boundary_cm-1": {"q = (1/2, 0, 0)": [51, 54, 75, 82, 93, 101, 101, 103, 108, 108, 121, 124, 126, 139, 142, 151, 164, 176, 182, 184, 186, 193, 199, 219, 219, 220, 230, 234, 247, 253, 263, 267, 301], "q = (0, 0, 1/2)": [52, 52, 63, 63, 91, 101, 108, 111, 115, 120, 121, 123, 128, 131, 140, 155, 164, 169, 174, 186, 190, 192, 203, 218, 221, 222, 233, 235, 249, 256, 266, 269, 302], "q = (1/2, 0, 1/2)": [66, 67, 79, 80, 85, 85, 93, 117, 118, 121, 124, 125, 129, 134, 140, 156, 165, 175, 179, 181, 182, 192, 197, 218, 218, 221, 230, 235, 245, 254, 264, 267, 297], "q = (1/2, 1/2, 1/2)": [77, 83, 87, 96, 102, 106, 108, 109, 112, 120, 120, 124, 138, 138, 151, 161, 161, 174, 180, 182, 189, 192, 198, 216, 226, 237, 242, 247, 248, 257, 267, 268, 297], "q = (1/2, 1/2, 0)": [81, 85, 89, 92, 97, 101, 105, 109, 114, 120, 123, 124, 135, 135, 153, 159, 162, 178, 178, 182, 189, 190, 200, 215, 226, 235, 238, 248, 251, 256, 266, 269, 299], "q = (0, 1/2, 1/2)": [85, 86, 89, 97, 100, 105, 106, 113, 113, 115, 120, 127, 133, 136, 149, 159, 164, 167, 174, 182, 189, 198, 206, 215, 225, 236, 243, 245, 250, 257, 268, 268, 297], "q = (0, 1/2, 0)": [86, 87, 92, 98, 99, 102, 104, 106, 109, 112, 123, 129, 134, 138, 150, 160, 164, 170, 173, 186, 188, 197, 201, 210, 224, 238, 240, 245, 250, 258, 269, 270, 299]}, "dispersion_cm-1": {"(ζ, 0, 0)": {"ζ = 0": [0, 0, 0, 85, 90, 98, 100, 105, 115, 117, 118, 132, 133, 137, 138, 160, 168, 174, 174, 181, 188, 197, 200, 217, 218, 222, 231, 233, 247, 261, 265, 269, 302], "ζ = 1/4*": [32, 35, 58, 82, 87, 100, 100, 104, 112, 112, 120, 131, 131, 136, 140, 157, 165, 175, 178, 182, 188, 194, 199, 219, 219, 221, 230, 234, 247, 257, 264, 268, 301], "ζ = 1/2": [51, 54, 75, 82, 93, 101, 101, 103, 108, 108, 121, 124, 126, 139, 142, 151, 164, 176, 182, 184, 186, 193, 199, 219, 219, 220, 230, 234, 247, 253, 263, 267, 301]}, "(0, ζ, 0)": {"ζ = 0": [0, 0, 0, 85, 90, 98, 100, 105, 115, 117, 118, 132, 133, 137, 138, 160, 168, 174, 174, 181, 188, 197, 200, 217, 218, 222, 231, 233, 247, 261, 265, 269, 302], "ζ = 1/4*": [54, 58, 85, 91, 96, 100, 102, 106, 110, 116, 120, 130, 133, 134, 150, 155, 162, 165, 182, 184, 189, 195, 204, 211, 225, 230, 234, 246, 247, 255, 264, 270, 301], "ζ = 1/2": [86, 87, 92, 98, 99, 102, 104, 106, 109, 112, 123, 129, 134, 138, 150, 160, 164, 170, 173, 186, 188, 197, 201, 210, 224, 238, 240, 245, 250, 258, 269, 270, 299]}, "(0, 0, ζ)": {"ζ = 0": [0, 0, 0, 85, 90, 98, 100, 105, 115, 117, 118, 132, 133, 137, 138, 160, 168, 174, 174, 181, 188, 197, 200, 217, 218, 222, 231, 233, 247, 261, 265, 269, 302], "ζ = 1/4*": [29, 30, 56, 78, 81, 95, 104, 109, 116, 118, 119, 131, 131, 135, 139, 159, 164, 171, 174, 185, 188, 194, 202, 218, 219, 221, 232, 234, 248, 259, 266, 269, 302], "ζ = 1/2": [52, 52, 63, 63, 91, 101, 108, 111, 115, 120, 121, 123, 128, 131, 140, 155, 164, 169, 174, 186, 190, 192, 203, 218, 221, 222, 233, 235, 249, 256, 266, 269, 302]}}, "density_of_states": {"bin_width_cm-1": 20, "percent_of_modes": [0, 0, 2, 4, 11, 14, 12, 6, 9, 11, 6, 9, 9, 6, 2, 1]}, "mean_frequency_cm-1": 167, "mean_frequency_by_element_cm-1": {"Hf": 117, "Ti": 215, "Ni": 186, "Pd": 128, "As": 190}, "debye_temperature_of_the_mean_frequency_K": 321, "widest_gap_cm-1": 27, "branch_groups": [{"branches": 32, "range_cm-1": [0, 270], "kinetic_energy_percent": {"As": 36, "Hf": 19, "Ni": 19, "Pd": 19}}, {"branches": 1, "range_cm-1": [297, 302], "kinetic_energy_percent": {"Ti": 49, "As": 48}}], "zero_point_energy_meV_per_atom": 31.1, "vibrational_free_energy_meV_per_atom": {"50 K": 31, "100 K": 27, "200 K": 9, "298 K": -21, "600 K": -154, "1000 K": -390}, "vibrational_entropy_J_per_K_mol_atoms": {"50 K": 3.0, "100 K": 10.8, "200 K": 24.1, "298 K": 33.2, "600 K": 50.1, "1000 K": 62.7}, "isochoric_heat_capacity_J_per_K_mol_atoms": {"50 K": 6.8, "100 K": 15.8, "200 K": 21.9, "298 K": 23.5, "600 K": 24.6, "1000 K": 24.8}, "isochoric_specific_heat_at_298_K_J_per_g_K": 0.25, "mean_on_site_force_constant_N_per_m": {"Hf": 163, "Ti": 140, "Ni": 131, "Pd": 117, "As": 176}, "rms_displacement_along_one_axis_at_298_K_Å": {"Hf": 0.067, "Ti": 0.073, "Ni": 0.077, "Pd": 0.079, "As": 0.071}, "rms_displacement_along_one_axis_at_0_K_Å": {"Hf": 0.03, "Ti": 0.043, "Ni": 0.042, "Pd": 0.038, "As": 0.037}, "rms_displacement_by_axis_at_298_K_Å": {"Hf": {"a": 0.068, "b": 0.068, "c": 0.066}, "Ti": {"a": 0.07, "b": 0.077, "c": 0.071}, "Ni": {"a": 0.082, "b": 0.076, "c": 0.073}, "Pd": {"a": 0.079, "b": 0.081, "c": 0.079}, "As": {"a": 0.071, "b": 0.069, "c": 0.072}}}, "structure": {"cell": {"a": 6.434, "b": 3.811, "c": 7.36, "beta": 90.62}, "sites": [["Hf", "1a", 0, 0, 0], ["Hf", "1b", 0.0766, 0.5, 0.6119], ["Ti", "1a", 0.5107, 0, 0.1254], ["Ni", "1a", 0.9154, 0, 0.3606], ["Ni", "1b", 0.1549, 0.5, 0.2498], ["Pd", "1a", 0.3935, 0, 0.7338], ["Pd", "1b", 0.6944, 0.5, 0.871], ["As", "1a", 0.2982, 0, 0.4061], ["As", "1a", 0.7874, 0, 0.6613], ["As", "1b", 0.2931, 0.5, 0.9508], ["As", "1b", 0.7757, 0.5, 0.2146]], "relaxed_in": "r²SCAN", "starting_structure": "a calculated one from the Open Quantum Materials Database"}, "ground_state": {"method": "r²SCAN", "program": "dft", "energy_above_hull_meV_per_atom": 0, "magnetic_order": "none"}, "notes_on_the_results": {"notes": ["The zone's boundary is listed only where a wave doubles the cell. The softest mode there has 50% of its kinetic energy on Hf, 26% on As, 12% on Pd and 12% on Ni, and moves the atoms mostly along c. Hf moves furthest.", "It's calculated as a metal, without LO–TO splitting, so if the real crystal has a gap, the top of each band of modes may be too low.", "The remaining notes are on the crystal's structure and ground state.", "The ground state's bands, in r²SCAN, touch or overlap only slightly, and that functional can close a real gap."]}, "run_times": {"this_property": ["r²SCAN single point, 179 runs: from 32 s (11 atoms, 384 k-points) to 2.8 min (22 atoms, 192 k-points) on 16 vCPUs, summing to 4.2 h.", "phonopy, phonon spectrum and thermal properties from given force constants (11 atoms): 2 s on 4 vCPUs (Intel Xeon).", "phonopy, phonon density of states from given force constants (11 atoms): 1 s on 4 vCPUs (Intel Xeon).", "phonopy, phonon dispersion from given force constants (11 atoms): 1 s on 4 vCPUs (Intel Xeon).", "Together these used 68 vCPU-hours."]}}